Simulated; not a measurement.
{"formula": "Ti8IrSn2", "space_group": "Immm", "property": "electric field gradients and quadrupole couplings", "method": {"name": "r²SCAN", "program": "dft", "known_error": "These runs use the DFT code's usual PAW data, as the ground state did."}, "notes": ["The gradients are for atoms at rest. Vzz is the tensor's principal value of largest size. A coupling is the size of eQVzz/h, for the isotope's tabulated quadrupole moment Q (Stone, IAEA, INDC(NDS)-0833, 2021). A site's number counts its element's sites in the structure's order.", "Spin–orbit coupling is left out, which can move the gradients at and beside Ir and Sn. In our tests it moved some heavy elements' by next to nothing, and Bi's in Bi₂Se₃ by over half.", "The gradients are those of the magnetic state, whose order, uneven filling of the orbitals or slight distortion can give a site a gradient or an asymmetry that the structure's symmetry forbids. Where it makes a site's atoms differ, the largest is given. An NQR line leaves out the hyperfine field of that order, which would split it.", "The remaining notes are on the crystal's structure and ground state.", "r²SCAN can give a metal moments that are too large, or that the real one lacks, and can choose the wrong order."], "caution": "Some of these results are doubtful; see the notes after them.", "structure": {"cell": {"a": 4.607, "b": 6.29, "c": 13.539}, "sites": [["Ti", "4g", 0, 0.2598, 0], ["Ti", "4i", 0, 0, 0.1705], ["Ti", "8l", 0, 0.2388, 0.363], ["Ir", "2b", 0, 0.5, 0.5], ["Sn", "4j", 0.5, 0, 0.3139]], "relaxed_in": "r²SCAN", "starting_structure": "a calculated one from the Alexandria database"}, "values": {"sites": {"Ti1": {"Vzz_1e21_V_per_m2": 2.36, "asymmetry": 0.43, "isotope": "49Ti", "quadrupole_coupling_size_MHz": 14.1, "highest_NQR_line_MHz": 2.96}, "Ti2": {"Vzz_1e21_V_per_m2": -0.98, "asymmetry": 0.6, "isotope": "49Ti", "quadrupole_coupling_size_MHz": 5.84, "highest_NQR_line_MHz": 1.2}, "Ti3": {"Vzz_1e21_V_per_m2": 5.01, "asymmetry": 0.87, "isotope": "49Ti", "quadrupole_coupling_size_MHz": 29.9, "highest_NQR_line_MHz": 5.89}, "Ir": {"Vzz_1e21_V_per_m2": 26.3, "asymmetry": 0.11, "Vzz_axis": "along c", "isotope": "191Ir", "quadrupole_coupling_size_MHz": 519, "highest_NQR_line_MHz": 260}, "Sn": {"Vzz_1e21_V_per_m2": -5.96, "asymmetry": 0.67}}}, "ground_state": {"method": "r²SCAN", "program": "dft", "energy_above_hull_meV_per_atom": 95, "magnetic_order": "antiferromagnetic"}, "notes_on_the_results": {"notes": ["By Löwdin's projections in the DFT code, Ir's d orbitals hold 7.89 electrons, and dxy + dx²−y² − (dxz + dyz)/2 − dz² is +0.05, with z along the axis of Vzz. These counts move charge from anions to cations, so they compare only between sites with like neighbours, and to about 0.03 electron. A positive imbalance makes Vzz more positive, but uneven p orbitals, which aren't counted, often outweigh it.", "The gradient at Ir is less sure than the known error says.", "At Ti1, Ti2, Ti3 and Sn, a coarser mesh of k-points may change the gradient by up to a quarter, or by 0.04 × 10²¹ V/m² where it is small.", "Where the asymmetry is near 1, Vzz's sign and axis say little."]}, "run_times": {"this_property": ["r²SCAN single point with electric field gradients (22 atoms, 480 k-points, spin-polarised): 5.6 min on 16 vCPUs (Intel Xeon).", "r²SCAN single point with electric field gradients on a coarser k-mesh as a check (22 atoms, 240 k-points, spin-polarised): 57 s on 16 vCPUs (Intel Xeon).", "r²SCAN single point (22 atoms, 240 k-points, spin-polarised): 82 s on 16 vCPUs (AMD EPYC).", "Together these used 2.1 vCPU-hours."]}}